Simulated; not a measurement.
{"formula": "Sr2RuO4", "space_group": "I4/mmm", "property": "relaxed structure and ground state", "method": {"name": "r²SCANh", "program": "dft", "in_general": "The crystal is relaxed with density functional theory in a plane-wave PAW code, using r²SCANh, a hybrid of r²SCAN with a tenth of exact exchange, with spin. DFT starts from a learned potential's guess (PET-MAD or PET-OMat) where that lies near the starting structure, and from the starting structure too where the guess goes far. A few collinear magnetic orders are tried wherever a moment survives, and the relaxation keeps the starting symmetry unless such an order lowers it. All this is at 0 K, for perfectly ordered crystals, without zero-point energy, spin–orbit coupling, a Hubbard U or long-range dispersion forces. Here r²SCAN relaxes each crystal first and searches its magnetic orders. r²SCANh then relaxes it again on a coarser k-mesh, and its energy is corrected to the usual mesh by the change that r²SCAN shows between the two. That leaves an error of about 2 meV per atom in an insulator, and up to 20 in a metal. Where both functionals give a crystal no moments and a gap of over 0.15 eV, and r²SCAN shows that the coarser mesh displaces its structure, that is corrected in the same way."}, "caution": "Some of these results are doubtful; see the notes after them.", "values": {"volume_Å3_per_atom": 13.63, "density_g_per_cm3": 5.92, "formation_energy_eV_per_atom": -2.358, "band_gap_eV": 1.06, "least_direct_gap_eV": 1.06, "magnetic_order": "antiferromagnetic", "net_spin_moment_μB_per_formula_unit": 0.0, "largest_atomic_spin_moment_μB": 0.98}, "structure": {"cell": {"a": 3.874, "c": 12.718}, "sites": [["Sr", "4e", 0, 0, 0.3528], ["Ru", "2a", 0, 0, 0], ["O", "4c", 0, 0.5, 0], ["O", "4e", 0, 0, 0.1617]], "relaxed_in": "r²SCANh", "starting_structure": "a measured one from the Crystallography Open Database", "before_relaxation": {"space_group": "I4/mmm", "cell": {"a": 3.871, "c": 12.702}, "sites": [["Sr", "4e", 0, 0, 0.3538], ["Ru", "2a", 0, 0, 0], ["O", "4c", 0, 0.5, 0], ["O", "4e", 0, 0, 0.163]]}}, "measured": ["Measured at an unlisted temperature: a = 3.871 Å and c = 12.702 Å (Miwa et al., Journal of the European Ceramic Society, 2007; COD 1542588). The relaxed volume is 0.3% larger. In the measured cell, the relaxed fractional coordinates put every atom within 0.02 Å of its measured place."], "notes_on_the_results": {"notes": ["Relaxed Sr₂RuO₄: space group I4/mmm, 7 atoms in the primitive cell, 13.63 Å³ per atom, 5.92 g/cm³", "Neighbours: Sr has 9 O (1 at 2.43, 4 at 2.69 and 4 at 2.75 Å). Ru has 6 O (4 at 1.94 and 2 at 2.06 Å) [RuO₆ octahedron]. O1 has 2 Ru at 1.94 Å (180° apart) and 4 Sr at 2.69 Å. O2 has 1 Ru at 2.06 Å and 5 Sr (1 at 2.43 and 4 at 2.75 Å). The shortest Sr–Ru distance is 3.32 Å, Sr–Sr 3.75 Å and Ru–Ru 3.87 Å.", "Formation energy: −2.358 eV per atom, from fcc Sr (space group Fm-3m, ferromagnetic in the lowest state that our search found in r²SCANh, unlike the real metal; the moments lower it by about 15 meV per atom), hcp Ru (space group P6_3/mmc) and O₂ molecules.", "Magnetism: antiferromagnetic, with no net moment. Spins are opposed in all of the Ru–Ru pairs at 3.87 Å and in none at 5.48 Å. The spins form alternating (110) layers, 2.7 Å apart. The pairs that O bridges at over 140° are Ru–O–Ru at 3.87 Å (180°), all opposed. The moments within atomic spheres, whose radii are about 0.4 of each atom's shortest bond and so grow with it, are Ru ±0.98, O1 ±0.13 μB. r²SCAN's lowest order has no gap, so the orders were also searched in r²SCAN with a U, and its best with opposed spins was then relaxed in r²SCANh, as were parallel spins. In r²SCANh it lies 34 meV per Ru below them, give or take 140 on these k-meshes, which is too little to rank them. Only one of the two has a gap, so they may differ in the state of their orbitals and not just in the coupling of their spins. So that difference isn't given as the energy between orders. In r²SCAN itself, the best order with opposed spins lies 2.1 meV per Ru above parallel spins.", "The d or f electrons can settle in several states. Started from orbitals that a U had ordered, they end 6 meV per atom lower than from the usual start, before r²SCANh moves any atom, and that state is given. The U itself isn't in the result.", "This state shifts atoms by up to 0.04 Å, which is averaged out in the structure above. Before that averaging, Ru has 6 O (2 at 1.90, 2 at 1.97 and 2 at 2.06 Å).", "r²SCANh began from r²SCAN's result, and ran on a coarser k-mesh. r²SCAN makes this crystal a metal, unlike r²SCANh, so it can't correct the energy for that mesh, which may leave it off by a few meV per atom.", "r²SCAN had relaxed the crystal to 13.72 Å³ per atom.", "Band gap (r²SCANh): 1.06 eV, direct. That is in the zone of the magnetic cell, which is twice as large as the crystal's primitive cell and folds its bands. On this structure r²SCAN has no gap."]}, "run_times": {"this_calculation": ["r²SCAN single point, 14 runs: from 3 s (7 atoms, 243 k-points, light settings) to 4.4 min (14 atoms, 100 k-points, spin-polarised) on 4 vCPUs, summing to 8.3 min.", "r²SCAN single point, 8 runs (spin-polarised): from 8 s (14 atoms, 486 k-points) to 71 s (28 atoms, 400 k-points) on 16 vCPUs, summing to 4.0 min.", "r²SCAN relaxation, 3 runs (spin-polarised): from 36 s (7 atoms, 400 k-points, 7 steps) to 87 s (28 atoms, 120 k-points, 6 steps) on 16 vCPUs, summing to 3.2 min.", "r²SCAN+U single point, 14 runs: from 5 s (7 atoms, 243 k-points, light settings) to 56 s (7 atoms, 972 k-points, spin-polarised) on 4 vCPUs (Intel Xeon), summing to 5.2 min.", "r²SCAN+U single point, 2 runs (14 atoms, spin-polarised): 9 s (144 k-points, light settings) and 22 s (200 k-points) on 16 vCPUs (AMD EPYC).", "r²SCAN+U search for the lowest filling of the orbitals, 2 runs (spin-polarised, light settings): 8 s (14 atoms, 3×3×3 k-mesh) and 87 s (7 atoms, 32 k-points) on 4 vCPUs (Intel Xeon).", "r²SCANh single point, 9 runs (spin-polarised): from 51 s (7 atoms, 200 k-points) to 13 min (14 atoms, 100 k-points) on 16 vCPUs (AMD EPYC), summing to 32 min.", "PBEsol+U single point, 17 runs (spin-polarised): from 3 s (7 atoms, 32 k-points) to 36 s (14 atoms, 3×3×3 k-mesh) on 4 vCPUs, summing to 3.2 min.", "PBEsol+U search for the lowest filling of the orbitals, 4 runs (spin-polarised, light settings): from 22 s (7 atoms, 32 k-points) to 3.7 min (14 atoms, 3×3×3 k-mesh) on 4 vCPUs, summing to 7.8 min.", "r²SCANh relaxation, 4 runs (spin-polarised): from 2.9 min (7 atoms, 200 k-points, 6 steps) to 29 min (14 atoms, 100 k-points, 8 steps) on 16 vCPUs (AMD EPYC), summing to 52 min.", "r²SCAN single point with band energies, 3 runs (14 atoms, 504 k-points, spin-polarised): from 64 s (bands at 51 k-points) to 1.7 min (bands at 347 k-points) on 16 vCPUs, summing to 4.0 min.", "r²SCANh single point with band energies (14 atoms, 90 k-points, bands at 5 k-points, spin-polarised): 6.0 min on 16 vCPUs (Intel Xeon).", "Together these used 29 vCPU-hours."]}}